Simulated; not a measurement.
{"formula": "RbHgAsSe3", "space_group": "P2_1/m", "property": "Bader charges", "method": {"name": "r²SCAN+rVV10, with Bader's analysis of the density", "program": "our DFT code", "known_error": "In our tests on over 100 crystals, our DFT code's and VASP's mean charges of an element differed by 0.01 e in the median, and by about 0.3 e at most, in perchlorates, where our DFT code's match a calculation with all the electrons."}, "notes": ["Sites are numbered by element in the order of the structure's list, and are given only where an element's atoms differ by 0.05 e or more.", "A Bader charge is not an oxidation state: in a salt it's usually smaller, and in an alloy it also counts how the atoms share the space.", "Our own script averages the atoms' charges, and gives any maximum of the density on a bond between two like atoms of a non-metal or metalloid to those atoms.", "The values leave out spin–orbit coupling.", "The remaining notes are on the crystal's structure and ground state.", "Without spin–orbit coupling, a narrow gap in r²SCAN+rVV10 of a compound of Sb, Te, Hg or Tl can be too wide as well as too narrow."], "caution": "The crystal's structure or ground state is in some doubt; see the notes after the results.", "values": {"mean_charges_e": {"Rb": 0.81, "Hg": 0.36, "As": 0.65, "Se": -0.61}, "charges_of_unlike_sites_e": {"Se1": -0.52, "Se2": -0.58, "Se3": -0.71}, "mean_basin_volumes_Å3": {"Rb": 28.0, "Hg": 23.9, "As": 18.6, "Se": 32.9}}, "structure": {"cell": {"a": 7.994, "b": 4.103, "c": 10.921, "beta": 109.14}, "sites": [["Rb", "2e", 0.2727, 0.25, 0.3007], ["Hg", "2e", 0.0989, 0.25, 0.6331], ["As", "2e", 0.6816, 0.25, 0.1096], ["Se", "2e", 0.0912, 0.25, 0.8732], ["Se", "2e", 0.5578, 0.25, 0.8797], ["Se", "2e", 0.7499, 0.25, 0.4476]], "relaxed_in": "r²SCAN+rVV10", "starting_structure": "a calculated one from the Alexandria database"}, "ground_state": {"method": "r²SCAN+rVV10", "program": "our DFT code", "energy_above_hull_meV_per_atom": 43, "magnetic_order": "none"}, "notes_on_the_results": {"notes": ["The remaining notes are on the crystal's structure and ground state.", "The crystal's relaxation moved far from the starting structure."]}, "run_times": {"this_property": ["Our DFT code, r²SCAN+rVV10 single point with Bader charges (12 atoms, 120 k-points): 13 s on 16 vCPUs (Intel Xeon)."]}}